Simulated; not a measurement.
{"formula": "Mn3TeO6", "space_group": "R-3", "property": "refractive index and optical absorption", "method": {"name": "r²SCAN+U by independent particles, moved to HSE06's gap, without excitons, local fields, phonons or spin–orbit coupling", "program": "dft", "known_error": "We have no test on magnets, and in our tests on 54 other crystals with direct gaps over 1.2 eV, it missed the refractive index measured below the gap by 3% on average."}, "notes": ["In a magnet one shift for all transitions is crude, and those within an ion's own shell, which colour many such crystals, are missing. If p, d or f levels of Te form a band edge, spin–orbit coupling mixes them, which can brighten a weak or forbidden transition, though not one that parity forbids, and can shrink the spread between polarisations.", "The onsets share the error of HSE06's gap. In our tests on eight chalcogenides of divalent manganese, HSE06 missed the measured gap by 0.3 eV on average, and was about 1 eV too narrow in the one oxide.", "The remaining notes are on the crystal's structure and ground state.", "In our tests on oxides of divalent Mn or Ni, the gap in r²SCAN with a U was mostly too narrow, by up to 1.8 eV.", "r²SCAN+U can choose the wrong magnetic order, or give one to a crystal that really has none."], "caution": "Some of these results are doubtful; see the notes after them.", "structure": {"cell": {"a": 8.885, "c": 10.714}, "sites": [["Mn", "18f", 0.0382, 0.264, 0.2134], ["Te", "3a", 0, 0, 0], ["Te", "3b", 0, 0, 0.5], ["O", "18f", 0.0265, 0.1831, 0.889], ["O", "18f", 0.0318, 0.1974, 0.403]], "relaxed_in": "r²SCAN+U (U = 1.7 eV on Mn)", "starting_structure": "a measured one from the Crystallography Open Database"}, "values": {"refractive_index_at_long_wavelengths": 1.93, "electronic_permittivity": 3.74, "refractive_index_at_589_nm": 1.98, "birefringence_at_long_wavelengths": 0.005, "birefringence_at_589_nm": 0.004, "abbe_number": null, "onset_of_direct_absorption_at_1_per_μm_eV": 3.16, "onset_above_band_gap_eV": 0.65, "onset_of_direct_absorption_at_10_per_μm_eV": 4.3, "direct_absorption_at_589_nm_per_μm": 0, "efficiency_of_an_ideal_solar_cell_0.5_μm_thick_by_direct_absorption_percent": 3.5}, "measured": ["The measured optical gap is 2.6 eV, from a plot for an indirect gap, at room temperature, by diffuse reflectance, on a powder, taken here to be of the form with space group R-3 (Arévalo-López et al., Chemical Communications, 2019).", "A measured optical gap includes the effect of vibrations, which usually narrow it, by as much as 1 eV in the widest gaps. The exciton's binding lowers it too, and only some calculations include that. It can lie above a calculated one where the gap is indirect or forbidden, or where it is read from a Tauc plot, which depends on the kind of transition that is assumed."], "ground_state": {"method": "r²SCAN+U", "program": "dft", "energy_above_hull_meV_per_atom": 9, "magnetic_order": "antiferromagnetic"}, "notes_on_the_results": {"notes": ["Every transition is moved up by 0.96 eV, which makes the least direct gap 2.51 eV, as in HSE06. That is also its band gap.", "The transition across r²SCAN+U's least direct gap is forbidden or nearly so: its Kane energy 2|p|²/m is under 0.01 eV. No transition at that point up to 3.0 eV higher has a mean Kane energy of 1 eV.", "Direct absorption that is under 1 per μm, but can still matter in a thick piece, begins at the least direct gap of 2.51 eV.", "Some polarisation reaches 1 per μm at 2.99 eV, and at 3.35 eV all of them do, a spread of 0.36 eV. By axis, it is first reached at 3.33 eV across c and 2.99 eV along c.", "Up to 10 eV, the mean ε₂, smoothed, has a peak of 1.2 at 4.6 eV.", "The mean index rises by 0.0423 from 656 to 486 nm, for an Abbe number of 23.3, which doesn't count, since the crystal absorbs at or near those wavelengths.", "Sunlight (AM1.5G) offers 6.0 mA/cm² above the band gap of 2.51 eV, of which a film 500 nm thick on a mirror, with no reflection at its front, absorbs 1.8. With only the radiative loss of a perfect absorber with that gap, a film's efficiency would be 3.5%.", "The order of its spins splits polarisations that the given structure makes alike, so the spread of the onsets is unsure, and the birefringence may owe something to that order."]}, "run_times": {"this_property": ["HSE06 single point with band energies (40 atoms, 16 k-points, bands at 4 k-points, spin-polarised): 67 s on 32 vCPUs (AMD EPYC).", "r²SCAN+U single point with independent-particle optics, 2 runs (40 atoms, 108 k-points, spin-polarised): 2.2 min (1 k-point for the optics, 115 empty bands) and 54 min (170 empty bands) on 16 vCPUs (AMD EPYC).", "Together these used 16 vCPU-hours."]}}